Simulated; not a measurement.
{"series": "Core levels after a step on amorphous SiO₂ with 4.1 OH per nm²: first SiL₄ binds at O–H and loses L as HL; then the grafted group loses L as HL to another O–H; and in this step the grafted group loses L as HL to another O–H", "what_changes": "the ligand L", "about": "These values are gathered from the members' own records, and the series may have further members that aren't given here. A pair of members is compared in the methods that have both. The methods disagree on it if two put it in opposite orders, each by more than any stated margin, and it's otherwise too close to tell if one is within that margin. Signs are counted likewise. A percentage is null where the mean size is within the margin. Agreement between methods doesn't show that they're right.", "quantities": [{"quantity": "Si 2p3/2 binding energy from the clean face's vacuum level, in eV", "methods_and_checks": ["Plane-wave PAW DFT in VASP 6.6.1, as the difference of total energies with and without a core hole, corrected on a surface for the hole's periodic images. Each functional takes the same structure, which r²SCAN+rVV10 in our DFT code relaxed, mostly from a learned potential's proposal. Each element's binding energies are tied to one measured line, so the functionals' agreement on their size shows little, and it's their changes between members that test them. The runs have a frozen core, and on our test molecules r²SCAN's 2p shifts of Al, Si, P and S were on average 6 to 7% larger than all-electron PySCF's, by up to 0.6 eV, and some metals' were off by as large a share or more. A small shift whose initial- and final-state parts nearly cancel can be off by a larger one. A member with unlike atoms of an element gives the sort that its note names. Unless the quantity names an element, that atom can be of another element from one member to the next, as the one that binds comes first. Outside metals each face has its own zero, its vacuum level, so a change of binding energy between faces includes that of their potentials, and spectra wouldn't show it as it stands. Members can differ in their site and coverage, and their own records have the known errors."], "members": [{"member": "Cl", "note": "2p3/2 of Si in ClSi, bonded to Cl, and to 3 O of the surface; its sort is unchecked against measurements", "r²SCAN": 109.19, "HSE06": 109.26, "PBEsol": 108.93}, {"member": "OEt", "note": "2p3/2 of Si in C2H5OSi, bonded to O, and to 3 O of the surface; its sort is unchecked against measurements", "r²SCAN": 108.78, "HSE06": 108.84, "PBEsol": 108.54}], "agreement": {"margin": 0.1, "all methods": {"on_each_member's_sign": {"agree": 2, "disagree": 0}, "on_each_pair's_order": {"agree": 1, "disagree": 0}}, "HSE06 against r²SCAN": {"on_each_member's_sign": {"agree": 2, "disagree": 0}, "on_each_pair's_order": {"agree": 1, "disagree": 0}, "mean_difference": 0.065, "mean_absolute_difference_as_percent_of_the_mean_size": 0.1, "mean_absolute_difference_in_changes_between_members_as_percent_of_their_mean_size": 2.4}, "PBEsol against r²SCAN": {"on_each_member's_sign": {"agree": 2, "disagree": 0}, "on_each_pair's_order": {"agree": 1, "disagree": 0}, "mean_difference": -0.25, "mean_absolute_difference_as_percent_of_the_mean_size": 0.2, "mean_absolute_difference_in_changes_between_members_as_percent_of_their_mean_size": 4.9}}}, {"quantity": "shift from the substrate's own line, of a surface atom that the species has changed, in eV", "methods_and_checks": ["Plane-wave PAW DFT in VASP 6.6.1, as the difference of total energies with and without a core hole, corrected on a surface for the hole's periodic images. Each functional takes the same structure, which r²SCAN+rVV10 in our DFT code relaxed, mostly from a learned potential's proposal. Each element's binding energies are tied to one measured line, so the functionals' agreement on their size shows little, and it's their changes between members that test them. The runs have a frozen core, and on our test molecules r²SCAN's 2p shifts of Al, Si, P and S were on average 6 to 7% larger than all-electron PySCF's, by up to 0.6 eV, and some metals' were off by as large a share or more. A small shift whose initial- and final-state parts nearly cancel can be off by a larger one. A member with unlike atoms of an element gives the sort that its note names. Unless the quantity names an element, that atom can be of another element from one member to the next, as the one that binds comes first. Outside metals each face has its own zero, its vacuum level, so a change of binding energy between faces includes that of their potentials, and spectra wouldn't show it as it stands. Members can differ in their site and coverage, and their own records have the known errors."], "members": [{"member": "Cl", "note": "1s of surface O bonded to Si, and to Si of the species; its sort is unchecked against measurements", "r²SCAN": 0.07, "HSE06": 0.11, "PBEsol": 0.1}, {"member": "OEt", "note": "1s of surface O bonded to Si, and to Si of the species; its sort is unchecked against measurements", "r²SCAN": -0.02, "HSE06": 0.01, "PBEsol": 0.0}], "agreement": {"margin": 0.1, "all methods": {"on_each_member's_sign": {"agree": 0, "disagree": 0, "too_close_to_tell": 2}, "on_each_pair's_order": {"agree": 0, "disagree": 0, "too_close_to_tell": 1}}, "HSE06 against r²SCAN": {"on_each_member's_sign": {"agree": 0, "disagree": 0, "too_close_to_tell": 2}, "on_each_pair's_order": {"agree": 0, "disagree": 0, "too_close_to_tell": 1}, "mean_difference": 0.035, "mean_absolute_difference_as_percent_of_the_mean_size": null, "mean_absolute_difference_in_changes_between_members_as_percent_of_their_mean_size": null}, "PBEsol against r²SCAN": {"on_each_member's_sign": {"agree": 0, "disagree": 0, "too_close_to_tell": 2}, "on_each_pair's_order": {"agree": 0, "disagree": 0, "too_close_to_tell": 1}, "mean_difference": 0.025, "mean_absolute_difference_as_percent_of_the_mean_size": null, "mean_absolute_difference_in_changes_between_members_as_percent_of_their_mean_size": null}}}]}